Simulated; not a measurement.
{"formula": "Mg7Si2O8(OH)6", "space_group": "P6_3", "property": "refractive index and optical absorption", "method": {"name": "r²SCAN by independent particles, moved to HSE06's gap, without excitons, local fields, phonons or spin–orbit coupling", "program": "dft", "known_error": "In our tests on 54 crystals with direct gaps over 1.2 eV, it missed the refractive index measured below the gap by 3% on average, while Abbe numbers were about a quarter too high, and absorption near the edge was often only half the measured."}, "notes": ["The onsets share the error of HSE06's gap. In our tests on 19 crystals other than halides to which it gave over 6 eV, HSE06 missed the measured gap, mostly an edge of absorption, by 0.65 eV on average, and was usually too narrow.", "The remaining notes are on the crystal's structure and ground state.", "The measured crystal that matches it was made under high pressure, and may be only metastable at normal pressure.", "The gap in r²SCAN is typically 20 to 30% too narrow, by our tests."], "values": {"refractive_index_at_long_wavelengths": 1.61, "electronic_permittivity": 2.6, "refractive_index_at_589_nm": 1.62, "refractive_index_at_589_nm_by_polarisation": {"across c": 1.62, "along c": 1.63}, "birefringence_at_long_wavelengths": 0.007, "birefringence_at_589_nm": 0.007, "abbe_number": 77, "onset_of_direct_absorption_at_1_per_μm_eV": 7.07, "onset_above_band_gap_eV": 0.36, "onset_of_direct_absorption_at_10_per_μm_eV": 7.76, "direct_absorption_at_589_nm_per_μm": 0, "efficiency_of_an_ideal_solar_cell_0.5_μm_thick_by_direct_absorption_percent": 0.0}, "measured": ["Measured: refractive index 1.638 (phase A, at 589 nm, least principal value).", "Measured: refractive index 1.64 (phase A, at 589 nm, middle principal value).", "Measured: refractive index 1.649 (phase A, at 589 nm, greatest principal value)."], "structure": {"cell": {"a": 7.841, "c": 9.557}, "sites": [["Mg", "2b", "1/3", "2/3", 0], ["Mg", "6c", 0.0207, 0.2442, 0.9896], ["Mg", "6c", 0.0833, 0.4555, 0.7174], ["H", "6c", 0.0271, 0.6772, 0.8651], ["H", "6c", 0.1665, 0.4567, 0.1963], ["Si", "2a", 0, 0, 0.2004], ["Si", "2b", "1/3", "2/3", 0.4284], ["O", "2a", 0, 0, 0.37], ["O", "2b", "1/3", "2/3", 0.6023], ["O", "6c", 0.0277, 0.2011, 0.6256], ["O", "6c", 0.0984, 0.476, 0.118], ["O", "6c", 0.16, 0.708, 0.3696], ["O", "6c", 0.1684, 0.7309, 0.8625]], "relaxed_in": "r²SCAN", "starting_structure": "a measured one from the Crystallography Open Database"}, "ground_state": {"method": "r²SCAN", "program": "dft", "energy_above_hull_meV_per_atom": 0, "magnetic_order": "none"}, "notes_on_the_results": {"notes": ["Every transition is moved up by 1.05 eV, which makes the least direct gap 6.85 eV, as in HSE06. The band gap in HSE06 is 6.71 eV, and without phonons nothing is absorbed between the two.", "The transition across r²SCAN's least direct gap, at Γ, is weak: its Kane energy 2|p|²/m is 0.23 eV, as a mean over polarisations (0.00 across c and 0.68 along c). That is summed over the 2 transitions within about 0.03 eV of the lowest. The first transition at that point whose mean Kane energy is 1 eV or more lies 0.22 eV higher.", "The polarisations' onsets lie close together: their spread, from where one reaches 1 per μm to where all do, is 0.08 eV."]}, "run_times": {"this_property": ["HSE06 single point with band energies (58 atoms, 18 k-points, bands at 2 k-points): 60 s on 16 vCPUs (AMD EPYC).", "r²SCAN single point with independent-particle optics (58 atoms, 48 k-points, 306 bands, k·p interpolation between the k-points): 51 s on 16 vCPUs (AMD EPYC).", "r²SCAN single point with independent-particle optics (58 atoms, 48 k-points, 1 k-point for the optics, 96 empty bands): 31 s on 16 vCPUs (AMD EPYC).", "Together these used 38 vCPU-minutes."]}}